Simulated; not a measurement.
{"formula": "NaCuMgF6", "space_group": "P312", "property": "orbital make-up of the electronic states", "method": {"name": "r²SCAN, with Löwdin's projections of the states", "program": "our DFT code", "known_error": "In our tests on 61 crystals, our DFT code and VASP agreed within 0.05 eV on a centre and 1 point on a share nine times in ten, but another choice of orbitals often changes a share by 10 to 60% of itself, and typically moves a centre by 0.1 eV, or by 0.3 for an early metal's d and 0.7 for a metal's p."}, "notes": ["Our DFT code projects the states on free atoms' orbitals, made orthogonal by Löwdin's method, and our own script averages over energy, so counts and shares are approximate.", "A shell's centre is the mean energy of the middle 80% of its filled states, over all its element's atoms, and its marks are the means around their 10% and 90% points. Its count includes its share of the bonds, so a formally empty shell has one too.", "What a shell has below the lowest energy that is counted, as in the 2s bands of N, O and F, is left out, so its count can be short.", "Energies are from the valence-band top, and states are counted down to −12 eV. A shell may have gaps between its marks, so its centre is a mean and needn't be a level. Weight in a distant band can pull a mark far out, and the centre too.", "The shares of the highest filled and the lowest empty state are means over any states that are degenerate with them. Those within 0.3 eV can differ, since a flatter band nearby can outweigh that state.", "The rest of the states lies in shells that aren't named, such as most elements' outer s, or in no orbital, as between the atoms. Most metals' empty p shells aren't projected on, so their neighbours' counts and shares take in part of that weight.", "The remaining notes are on the crystal's structure and ground state.", "r²SCAN can choose the wrong magnetic order, or give one to a crystal that really has none."], "caution": "The crystal's structure or ground state is in some doubt; see the notes after the results.", "values": {"filled_shells": {"Cu 3d": {"electrons_per_atom": 8.7, "centre_eV": -3.03, "lower_mark_eV": -5.1, "upper_mark_eV": -0.5}, "F 2p": {"electrons_per_atom": 5.7, "centre_eV": -1.82, "lower_mark_eV": -3.8, "upper_mark_eV": -0.6}}, "shares_within_0.3_eV_of_the_valence_band_top_percent": {"F 2p": 71, "Cu 3d": 27, "the rest": 2}, "shares_within_0.3_eV_of_the_conduction_band_bottom_percent": {"Cu 3d": 57, "F 2p": 40, "the rest": 3}, "shares_of_the_highest_filled_state_percent": {"F 2p": 72, "Cu 3d": 27, "the rest": 1}, "shares_of_the_lowest_empty_state_percent": {"Cu 3d": 58, "F 2p": 39, "the rest": 3}}, "structure": {"cell": {"a": 5.11, "c": 4.858}, "sites": [["Na", "1a", 0, 0, 0], ["Cu", "1d", "1/3", "2/3", 0.5], ["Mg", "1f", "2/3", "1/3", 0.5], ["F", "6l", 0.0133, 0.3692, 0.2853]], "relaxed_in": "r²SCAN", "starting_structure": "a calculated one from the Alexandria database"}, "ground_state": {"method": "r²SCAN", "program": "our DFT code", "energy_above_hull_meV_per_atom": 0, "magnetic_order": "antiferromagnetic"}, "notes_on_the_results": {"notes": ["The remaining notes are on the crystal's structure and ground state.", "Without a U, the gap in r²SCAN of a compound with moments on an open d shell can be several times too narrow."]}, "run_times": {"this_property": ["Our DFT code, r²SCAN single point with density of states (18 atoms, 108 k-points, 1,014-point k-mesh for the density of states, spin-polarised): 30 s on 16 vCPUs (AMD EPYC)."]}}